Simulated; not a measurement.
{"formula": "CoPS3", "space_group": "C2/m", "property": "relaxed structure and ground state", "method": {"name": "AM05", "program": "VASP 6.6.1", "in_general": "The crystal is relaxed with density functional theory in VASP, a plane-wave PAW code, using AM05, a GGA functional, with spin. DFT starts from a learned potential's guess (PET-MAD or PET-OMat) where that lies near the starting structure, and from the starting structure too where the guess goes far. A few collinear magnetic orders are tried wherever a moment survives, and the relaxation keeps the starting symmetry unless such an order lowers it. All this is at 0 K, for perfectly ordered crystals, without zero-point energy, spin–orbit coupling, a Hubbard U or long-range dispersion forces. VASP gives the energies, forces and stresses, and our own optimiser moves the atoms and the cell, with the stress corrected for the finite cutoff."}, "caution": "Some of these results are doubtful; see the notes after them.", "values": {"volume_Å3_per_atom": 26.92, "density_g_per_cm3": 2.3, "band_gap_eV": 0.0, "magnetic_order": "none"}, "structure": {"cell": {"a": 5.724, "b": 9.923, "c": 9.942, "beta": 107.52}, "sites": [["Co", "4g", 0, 0.1666, 0], ["P", "4i", 0.4387, 0, 0.883], ["S", "4i", 0.2076, 0, 0.1419], ["S", "8j", 0.2426, 0.1834, 0.8583]], "relaxed_in": "AM05", "starting_structure": "a calculated one from the Materials Project", "before_relaxation": {"space_group": "C2/m", "cell": {"a": 5.77, "b": 9.993, "c": 6.86, "beta": 106.34}, "sites": [["Co", "4g", 0, 0.1667, 0], ["P", "4i", 0.4443, 0, 0.8357], ["S", "4i", 0.2189, 0, 0.2182], ["S", "8j", 0.25, 0.1773, 0.7826]]}}, "notes_on_the_results": {"notes": ["Relaxed CoPS₃: space group C2/m, 10 atoms in the primitive cell, 26.92 Å³ per atom, 2.30 g/cm³", "Neighbours: Co has 6 S at 2.26 Å [CoS₆ octahedron, angles 86 to 98°]. P has 3 S at 2.11 Å and 1 P at 2.22 Å. S1 has 1 P at 2.11 Å and 2 Co at 2.26 Å. S2 has 1 P at 2.11 Å and 2 Co at 2.26 Å. The shortest Co–Co distance is 3.31 Å.", "The strongest bonds, judged by their lengths, form layers, and the shortest contact between those is S–S at 6.82 Å.", "DFT ends in this structure from a learned potential's guess, which lay near the starting structure.", "Elemental S couldn't be calculated in AM05, so there is no formation energy.", "Magnetism: no moments survive from a start with parallel spins.", "Band gap (AM05): none, as the valence and conduction bands overlap, by at least 0.37 eV. The density of states at the Fermi level, averaged over about 0.1 eV, is 0.28 per eV per atom."], "on_the_method": {"caveats": ["Its layers, chains or molecules are all but unbound in this functional, so its volume probably depends on where the relaxation stopped."]}}, "run_times": {"this_calculation": ["The learned potential PET-OMat, first guess at the structure, which DFT may not use (10 atoms): 9 s on 4 vCPUs (AMD EPYC).", "VASP, AM05 single point (10 atoms, 24 k-points, spin-polarised, light settings): 7.8 min on 16 vCPUs (AMD EPYC).", "VASP, AM05 single point, 3 runs (20 atoms, 48 k-points, spin-polarised, light settings): 33 to 50 min each on 32 vCPUs, summing to 2.0 h.", "The learned potential PET-OMat, finite-difference Hessian to precondition DFT's relaxation, 5 runs (10 atoms): 8 to 16 s each on 4 vCPUs, summing to 52 s.", "VASP, AM05 relaxation, 5 runs (10 atoms): from 35 min (75 k-points, 5 steps) to 5.2 h (108 k-points, spin-polarised, 22 steps) on 16 vCPUs, summing to 13 h.", "VASP, AM05 single point, with its SCF unconverged, 8 runs (10 atoms, light settings): from 10 min (96 k-points) to 38 min (96 k-points, spin-polarised) on 16 vCPUs, summing to 3.4 h.", "VASP, AM05 single point, with its SCF unconverged (20 atoms, 48 k-points, spin-polarised, light settings): 1.7 h on 32 vCPUs (AMD EPYC).", "VASP, check of an input that wasn't run, unfinished, 4 runs: 2 s each on 16 vCPUs, summing to 8 s.", "VASP, check of an input that wasn't run, unfinished: 1 s on 32 vCPUs (AMD EPYC).", "VASP, AM05 single point with band energies (10 atoms, 168 k-points, bands at 670 k-points): 26 min on 16 vCPUs (AMD EPYC).", "Together these used 383 vCPU-hours."]}}